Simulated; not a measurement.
{"formula": "KPtH2Cl8", "space_group": "P-1", "property": "band gap", "method": {"name": "HSE06, without phonons or spin–orbit coupling, but for the values that name the coupling", "program": "dft", "known_error": "We have no test on such magnets, and in our tests on 44 magnetic insulators of 3d metals HSE06 missed the measured gap by 0.7 eV on average."}, "notes": ["Whether the gap is direct is judged in the zone of the magnetic cell, which is twice as large as the crystal's primitive cell and folds its bands.", "That is with the moments along c, and is only an estimate, since a magnet's band edges may be other states in the two methods.", "The remaining notes are on the crystal's structure and ground state.", "r²SCAN+rVV10 can choose the wrong magnetic order, or give one to a crystal that really has none."], "caution": "The crystal's structure or ground state is in some doubt; see the notes after the results.", "values": {"band_gap_eV": 1.61, "gap_type": "indirect, but nearly direct", "least_direct_gap_eV": 1.62, "band_gap_with_spin_orbit_eV": 1.54, "sizes_of_the_largest_moments_within_atomic_spheres_μB": {"Cl": 0.35}}, "structure": {"cell": {"a": 5.867, "b": 6.027, "c": 8.551, "alpha": 82.87, "beta": 98.44, "gamma": 110.79}, "sites": [["K", "1a", 0, 0, 0], ["Pt", "1b", 0, 0, 0.5], ["H", "2i", 0.1679, 0.673, 0.8288], ["Cl", "2i", 0.169, 0.2996, 0.3073], ["Cl", "2i", 0.2592, 0.2347, 0.6963], ["Cl", "2i", 0.2808, 0.822, 0.4771], ["Cl", "2i", 0.3217, 0.6791, 0.9573]], "relaxed_in": "r²SCAN+rVV10", "starting_structure": "a calculated one from the Alexandria database"}, "ground_state": {"method": "r²SCAN+rVV10", "program": "dft", "energy_above_hull_meV_per_atom": 68, "band_gap_eV": 0.65, "band_gap_with_spin_orbit_eV": 0.58, "magnetic_order": "antiferromagnetic"}, "notes_on_the_results": {"notes": ["The gap with spin–orbit coupling is HSE06's, less the 0.07 eV that the coupling takes from the gap in r²SCAN+rVV10 on this structure.", "The remaining notes are on the crystal's structure and ground state.", "The crystal's relaxation moved far from the starting structure.", "The crystal's strongest bonds, judged by their lengths, formed layers before its relaxation, and now form a three-dimensional network."]}, "run_times": {"this_property": ["HSE06 single point with band energies (24 atoms, 16 k-points, bands at 7 k-points, spin-polarised): 58 s on 32 vCPUs (Intel Xeon)."]}}